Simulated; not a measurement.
{"material": "amorphous SiO₂/largely crystalline HfO₂ with an oxide layer of 75% Po and 25% Dy", "family": "dipole layers between amorphous silica and largely crystalline hafnia", "design": {"dopant": "Dy", "codopant": "Po", "share": 75}, "added_cations_1e14_per_cm2": {"Dy": 1.81, "Po": 5.44}, "method": "Learned potentials made this structure. NEP89 quenched the two films, and PET-MAD relaxed them, and then, with every mass set to 25 u, melted the middle of the stack at 5000 K, held it at 3200 K for 4.5 ps, cooled it to 1400 K in 9 ps and then to 100 K, and relaxed it. r²SCAN in our DFT code at 500 eV (PAW, Γ point, dipole correction) then relaxed it for up to 12 steps, towards 0.12 eV/Å. Atoms tagged 0 stayed where the potentials put them, and those tagged 2 moved as one body. The undoped stacks' and crystalline oxides' values were calculated beforehand in our DFT code, with the same PAW files. A threshold shift is the vacuum step of a blank, which is the same stack with a layer of HfO₂, less this stack's. The learned potential is poor for open 4f shells, so it melted Y in place of Dy, and only the DFT relaxation tells the two apart. There Dy is trivalent, with its 4f electrons held in the core, so their levels are left out of the gap.", "check_against_measurements": "This method missed its check: for six elements, differences between mean shifts were 0.32 V off, where 0.25 was allowed and predicting no change gives 0.44. That supports a large change's direction, and not its size. The other quantities are unchecked. Measured with Dy alone, in other stacks: about −0.25 V from a 1 nm cap, of which an unknown share reached the interface (Van Elshocht et al., Journal of Vacuum Science and Technology B 27, 209, 2009). No measured shift was compared for Po.", "limits": "There is no silicon channel, gate metal or fixed charge, and the layer was put at the interface by hand. The potentials have no explicit long-range electrostatics. PET-MAD's energies favour large dipoles more than r²SCAN's do, so it probably exaggerates differences between layers. The slab's free faces can set its gap. The melt's height is fixed by an assumed volume for each oxide, which the added thickness mostly repeats.", "note": "This is one small glass. Its step scatters from glass to glass by 0.6 to 1.2 V, depending on the layer, so only the mean of many is a prediction. A state's shares are as our DFT code divides it among the atoms, and another division would give other shares.", "caution": "Some of these results are doubtful; see the notes after them.", "zero_of_the_shifts": "The blank only adds HfO₂ to HfO₂, which should shift nothing, yet its vacuum step lies 0.26 ± 0.05 V from that of the stack with no layer, for an unknown cause. So the zero of these shifts is unsure by about that much, and those from the blank were mostly more negative than the measured ones.", "threshold_shift_of_all_cells_V": {"mean": -0.756, "standard_error": 0.068, "cells": 127, "mean_from_the_stack_with_no_layer": -0.495}, "r2SCAN": {"vacuum_step_hafnia_less_silica_eV": -0.643, "slab_gap_eV": 1.179, "highest_filled_state_shares": {"Si": 0.0, "O": 0.96, "Hf": 0.04, "Po": 0.0, "Dy": 0.0}, "lowest_empty_state_shares": {"Si": 0.04, "O": 0.47, "Hf": 0.0, "Po": 0.49, "Dy": 0.0}, "threshold_shift_V": -1.379, "largest_force_left_eV_per_angstrom": 0.193, "dopants": {"Dy": {"effective_coordination_number": 4.54, "oxygen_bond_angstrom": 2.176, "share_of_its_oxygens_on_Si": 0.3, "share_of_its_oxygens_on_Hf": 0.5}, "Po": {"effective_coordination_number": 3.41, "oxygen_bond_angstrom": 2.063, "share_of_its_oxygens_on_Si": 0.5, "share_of_its_oxygens_on_Hf": 0.4}}, "Si_O_Si_bridges": 38, "oxygens_on_one_Si": 20, "O_O_bonds": 0}, "structure_from_the_learned_potentials": {"cell_angstrom": [10.5, 10.5, 30.0], "elements": "Si O Si O Si O Si Si O O O Si O Si O O O Si O O O O Si O Si O O O O Si O O O O O O Si Si Si Si Si O O O O O Si O O O O O O O O O Si O O O Si Si O O O Si O Si O O Si Si O O Hf Hf O O Hf O Hf O O O O Hf Hf O Hf O Hf O O Hf O O O O O Hf O Hf O O O O Hf O O O O Hf O O Hf O O Hf Hf O O Hf O Hf Hf O Hf O O O Hf O O O Hf O O O O O O Hf Hf O Po Po O Dy O O O O O O O Po O O O O O Dy Po Po O Po O", "tags": "01010000111111011111110110011001001011101000011110000010000101001101001012122112212112211222111221112121111122121111221112221212122122122212122211111111111111111111111", "positions_angstrom": [[3.743, 9.258, 7.457], [2.875, 0.918, 12.55], [0.996, 9.025, 6.615], [6.712, 9.495, 15.299], [5.669, 6.847, 7.623], [3.729, 0.395, 7.67], [1.188, 6.043, 6.296], [9.689, 3.949, 6.064], [9.001, 1.253, 12.702], [5.172, 3.747, 10.99], [7.259, 5.191, 10.801], [8.724, 1.179, 9.475], [1.415, 7.897, 10.568], [1.958, 1.326, 11.215], [6.398, 7.084, 9.048], [5.065, 10.127, 13.307], [8.002, 9.489, 12.815], [7.648, 7.905, 12.655], [0.207, 4.706, 10.149], [8.983, 10.389, 10.453], [0.978, 7.035, 13.414], [4.896, 2.703, 18.377], [3.985, 4.706, 6.417], [0.627, 2.149, 11.723], [7.198, 3.83, 16.075], [5.349, 4.508, 5.492], [6.988, 3.467, 7.325], [8.822, 2.487, 10.414], [8.486, 2.773, 15.924], [10.188, 5.199, 8.73], [9.614, 4.097, 7.692], [1.732, 0.028, 10.263], [8.946, 6.193, 9.015], [3.477, 3.138, 6.656], [5.0, 1.091, 11.021], [4.702, 2.614, 8.737], [4.596, 2.437, 16.813], [5.525, 8.911, 14.289], [4.545, 0.978, 12.598], [4.295, 1.884, 7.353], [9.546, 2.586, 11.858], [2.595, 9.152, 6.308], [4.532, 5.652, 7.668], [8.241, 4.316, 5.359], [0.747, 9.041, 8.226], [2.842, 2.452, 10.459], [4.461, 2.471, 10.301], [8.718, 6.995, 13.47], [9.696, 9.037, 18.092], [8.18, 1.117, 6.321], [0.695, 7.567, 5.949], [9.844, 1.242, 8.33], [0.072, 10.287, 6.127], [0.232, 5.026, 5.478], [0.086, 9.61, 12.522], [2.716, 5.594, 5.892], [6.854, 4.629, 6.174], [5.634, 1.477, 6.54], [7.288, 1.22, 8.732], [5.903, 2.889, 15.885], [9.772, 1.103, 6.679], [9.204, 10.266, 12.049], [5.046, 8.304, 7.12], [3.22, 8.6, 8.85], [7.89, 7.632, 11.09], [7.637, 6.494, 9.929], [6.85, 6.189, 6.684], [1.759, 9.026, 9.525], [0.929, 5.877, 7.907], [10.278, 2.436, 5.88], [0.434, 0.644, 16.509], [7.044, 1.832, 7.236], [4.241, 0.976, 16.261], [3.027, 3.047, 22.628], [7.677, 9.082, 17.575], [1.778, 6.538, 24.214], [5.881, 4.793, 24.638], [8.043, 7.412, 16.452], [2.98, 10.06, 20.464], [0.631, 4.789, 24.641], [1.778, 3.041, 24.214], [7.411, 8.084, 19.318], [8.276, 3.04, 22.629], [8.043, 0.191, 19.233], [1.987, 3.224, 18.732], [9.69, 8.289, 23.11], [7.028, 3.041, 24.215], [3.46, 3.557, 16.448], [2.973, 2.97, 20.475], [0.634, 8.289, 24.635], [4.44, 8.293, 23.11], [5.555, 10.042, 22.825], [10.094, 6.612, 19.067], [5.88, 4.292, 19.251], [1.413, 0.809, 20.394], [0.633, 1.291, 24.637], [8.275, 6.544, 22.628], [9.398, 1.243, 20.984], [0.192, 7.799, 15.803], [5.478, 7.464, 19.352], [3.074, 4.794, 24.587], [8.606, 6.756, 20.474], [0.304, 6.537, 22.825], [7.348, 4.152, 17.645], [4.407, 8.379, 20.779], [4.932, 5.826, 18.194], [10.292, 10.137, 19.807], [9.547, 8.497, 20.994], [0.306, 3.041, 22.824], [3.025, 10.04, 22.627], [5.583, 8.725, 17.737], [9.691, 4.789, 23.111], [1.761, 4.503, 20.919], [7.423, 2.787, 19.69], [1.412, 3.706, 16.891], [8.864, 3.806, 12.66], [8.325, 1.294, 24.586], [1.777, 10.039, 24.212], [3.789, 9.638, 16.979], [6.709, 5.92, 20.166], [2.852, 7.849, 17.349], [9.691, 1.292, 23.111], [5.883, 1.291, 24.64], [7.027, 6.542, 24.213], [8.606, 2.285, 18.062], [3.075, 8.291, 24.585], [0.871, 7.778, 17.889], [3.075, 1.293, 24.58], [10.048, 3.687, 18.016], [8.322, 4.792, 24.583], [4.44, 4.792, 23.111], [9.486, 4.944, 20.901], [8.326, 8.292, 24.587], [8.275, 10.043, 22.629], [0.488, 4.798, 19.519], [5.554, 3.042, 22.826], [3.026, 6.542, 22.628], [5.884, 8.294, 24.637], [0.967, 2.031, 15.892], [0.302, 10.04, 22.825], [4.115, 1.272, 21.022], [4.443, 1.291, 23.109], [7.029, 10.042, 24.216], [5.554, 6.543, 22.823], [9.163, 6.256, 15.311], [7.823, 0.838, 14.97], [9.76, 0.055, 15.405], [1.2, 6.041, 11.469], [6.172, 7.758, 13.3], [4.309, 8.371, 15.194], [1.425, 8.867, 19.539], [7.332, 5.036, 15.029], [2.734, 4.86, 12.237], [4.523, 4.238, 20.715], [1.784, 4.934, 15.231], [7.357, 1.113, 20.916], [1.492, 5.68, 17.756], [7.616, 0.662, 16.988], [4.493, 5.17, 14.41], [10.263, 1.01, 17.97], [5.134, 2.308, 13.32], [3.636, 6.065, 16.342], [3.08, 3.857, 13.904], [1.103, 8.816, 14.184], [1.584, 9.997, 16.597], [6.55, 4.19, 12.432], [3.744, 10.384, 18.729]]}, "structure_after_r2SCAN": {"cell_angstrom": [10.5, 10.5, 30.0], "elements": "Si O Si O Si O Si Si O O O Si O Si O O O Si O O O O Si O Si O O O O Si O O O O O O Si Si Si Si Si O O O O O Si O O O O O O O O O Si O O O Si Si O O O Si O Si O O Si Si O O Hf Hf O O Hf O Hf O O O O Hf Hf O Hf O Hf O O Hf O O O O O Hf O Hf O O O O Hf O O O O Hf O O Hf O O Hf Hf O O Hf O Hf Hf O Hf O O O Hf O O O Hf O O O O O O Hf Hf O Po Po O Dy O O O O O O O Po O O O O O Dy Po Po O Po O", "tags": "01010000111111011111110110011001001011101000011110000010000101001101001012122112212112211222111221112121111122121111221112221212122122122212122211111111111111111111111", "positions_angstrom": [[3.743, 9.258, 7.457], [2.99, 1.022, 12.544], [0.996, 9.025, 6.615], [6.427, 9.144, 15.246], [5.669, 6.847, 7.623], [3.729, 0.395, 7.67], [1.188, 6.043, 6.296], [9.689, 3.949, 6.064], [8.962, 1.036, 12.746], [5.043, 3.699, 11.054], [7.235, 5.009, 10.668], [8.722, 1.091, 9.479], [1.456, 7.876, 10.586], [1.958, 1.309, 11.256], [6.398, 7.084, 9.048], [5.071, 10.054, 13.189], [7.859, 9.314, 12.816], [7.419, 7.744, 12.67], [0.2, 4.674, 10.137], [8.933, 10.269, 10.453], [0.698, 6.683, 13.297], [4.604, 2.301, 18.355], [3.985, 4.706, 6.417], [0.616, 2.063, 11.86], [6.795, 3.475, 16.071], [5.349, 4.508, 5.492], [6.988, 3.467, 7.325], [8.849, 2.35, 10.474], [8.08, 2.415, 15.923], [10.188, 5.199, 8.73], [9.614, 4.097, 7.692], [1.709, -0.011, 10.336], [8.946, 6.193, 9.015], [3.477, 3.138, 6.656], [4.958, 1.054, 10.898], [4.702, 2.614, 8.737], [4.228, 2.073, 16.815], [5.226, 8.755, 14.176], [4.664, 0.937, 12.5], [4.295, 1.884, 7.353], [9.5, 2.381, 11.948], [2.595, 9.152, 6.308], [4.532, 5.652, 7.668], [8.241, 4.316, 5.359], [0.747, 9.041, 8.226], [2.755, 2.42, 10.386], [4.377, 2.457, 10.27], [8.328, 6.758, 13.583], [9.345, 8.692, 18.106], [8.18, 1.117, 6.321], [0.695, 7.567, 5.949], [9.844, 1.242, 8.33], [0.072, 10.287, 6.127], [0.232, 5.026, 5.478], [-0.057, 9.332, 12.588], [2.716, 5.594, 5.892], [6.854, 4.629, 6.174], [5.634, 1.477, 6.54], [7.288, 1.22, 8.732], [5.467, 2.593, 15.836], [9.772, 1.103, 6.679], [9.109, 10.055, 12.065], [5.046, 8.304, 7.12], [3.22, 8.6, 8.85], [7.803, 7.451, 11.142], [7.608, 6.393, 9.911], [6.85, 6.189, 6.684], [1.759, 9.012, 9.538], [0.929, 5.877, 7.907], [10.278, 2.436, 5.88], [0.034, 0.247, 16.519], [7.044, 1.832, 7.236], [3.894, 0.622, 16.226], [2.672, 2.634, 22.64], [7.304, 8.754, 17.631], [1.423, 6.126, 24.226], [5.526, 4.381, 24.65], [7.703, 7.038, 16.551], [2.676, 9.685, 20.476], [0.276, 4.377, 24.653], [1.424, 2.628, 24.226], [7.056, 7.752, 19.354], [7.921, 2.628, 22.64], [7.667, -0.133, 19.246], [1.586, 2.842, 18.724], [9.335, 7.876, 23.122], [6.673, 2.629, 24.227], [3.031, 3.145, 16.503], [2.488, 2.494, 20.518], [0.279, 7.877, 24.646], [4.086, 7.88, 23.122], [5.2, 9.63, 22.837], [9.749, 6.262, 19.088], [5.485, 3.881, 19.339], [1.132, 0.506, 20.43], [0.278, 0.879, 24.649], [7.92, 6.132, 22.64], [9.076, 0.87, 20.991], [-0.124, 7.425, 15.752], [5.144, 7.092, 19.38], [2.719, 4.382, 24.598], [8.243, 6.37, 20.5], [-0.051, 6.125, 22.837], [6.93, 3.78, 17.644], [4.066, 8.009, 20.774], [4.512, 5.439, 18.342], [9.937, 9.77, 19.85], [9.202, 8.124, 20.989], [-0.049, 2.629, 22.836], [2.67, 9.628, 22.638], [5.22, 8.317, 17.699], [9.336, 4.377, 23.123], [1.347, 4.078, 20.927], [7.068, 2.436, 19.748], [0.975, 3.26, 16.881], [8.723, 3.585, 12.711], [7.97, 0.882, 24.598], [1.422, 9.627, 24.223], [3.449, 9.288, 16.947], [6.354, 5.546, 20.171], [2.459, 7.514, 17.274], [9.336, 0.879, 23.122], [5.528, 0.879, 24.652], [6.672, 6.13, 24.225], [8.195, 1.912, 18.076], [2.72, 7.879, 24.597], [0.492, 7.445, 17.912], [2.72, 0.88, 24.591], [9.635, 3.318, 18.006], [7.967, 4.38, 24.595], [4.086, 4.38, 23.123], [9.108, 4.554, 20.884], [7.971, 7.879, 24.598], [7.92, 9.63, 22.641], [0.106, 4.421, 19.516], [5.2, 2.629, 22.838], [2.671, 6.129, 22.64], [5.529, 7.882, 24.649], [0.545, 1.62, 15.852], [-0.053, 9.628, 22.836], [3.8, 0.859, 21.016], [4.088, 0.879, 23.121], [6.674, 9.629, 24.227], [5.199, 6.131, 22.835], [8.775, 5.926, 15.361], [7.52, 0.478, 14.971], [9.359, -0.353, 15.451], [1.35, 5.937, 11.369], [5.877, 7.618, 13.159], [3.866, 8.407, 14.944], [1.075, 8.532, 19.534], [7.008, 4.674, 15.021], [2.738, 4.712, 12.334], [4.112, 3.764, 20.729], [1.348, 4.474, 15.18], [7.038, 0.788, 20.973], [1.093, 5.297, 17.712], [7.207, 0.319, 16.965], [4.104, 5.09, 14.744], [9.883, 0.654, 17.98], [5.57, 2.122, 13.188], [3.154, 5.585, 16.651], [2.89, 3.725, 14.017], [0.884, 8.374, 14.199], [1.21, 9.636, 16.598], [6.567, 4.06, 12.365], [3.386, 10.0, 18.708]]}, "notes_on_the_results": {"known_limit": "Where our DFT code holds a lanthanide's 4f shell in the core, it uses pslibrary's PAW files with an added f projector. That projector was set by agreement with VASP, so a repeat in VASP isn't wholly independent. "}, "run_times": ["melt and quench of 2 cells with the learned potential PET-MAD, 64 runs (167 atoms): 2,096 to 4,806 s each on 4 vCPUs (AMD EPYC, Intel Xeon).", "r²SCAN relaxation in our DFT code, 128 runs (167 atoms): 538 to 2,374 s each on 16 vCPUs (AMD EPYC, Intel Xeon).", "HSE06 single point in our DFT code, 4 runs (167 atoms): 766 to 1,958 s each on 16 vCPUs (AMD EPYC, Intel Xeon)."]}